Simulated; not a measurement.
{"formula": "LaPd3", "space_group": "Pm-3m", "property": "relaxed structure and ground state", "method": {"name": "r²SCANh", "program": "dft", "in_general": "The crystal is relaxed with density functional theory in a plane-wave PAW code, using r²SCANh, a hybrid of r²SCAN with a tenth of exact exchange, with spin. DFT starts from a learned potential's guess (PET-MAD or PET-OMat) where that lies near the starting structure, and from the starting structure too where the guess goes far. A few collinear magnetic orders are tried wherever a moment survives, and the relaxation keeps the starting symmetry unless such an order lowers it. All this is at 0 K, for perfectly ordered crystals, without zero-point energy, spin–orbit coupling, a Hubbard U or long-range dispersion forces. Here r²SCAN relaxes each crystal first and searches its magnetic orders. r²SCANh then relaxes it again on a coarser k-mesh, and its energy is corrected to the usual mesh by the change that r²SCAN shows between the two. That leaves an error of about 2 meV per atom in an insulator, and up to 20 in a metal. Where both functionals give a crystal no moments and a gap of over 0.15 eV, and r²SCAN shows that the coarser mesh displaces its structure, that is corrected in the same way."}, "notes": ["r²SCANh began from r²SCAN's result, and ran on a coarser k-mesh. Its energy is corrected to the usual mesh by the change that r²SCAN shows between the two, which in a metal leaves it uncertain by 5 to 20 meV per atom."], "values": {"volume_Å3_per_atom": 18.47, "density_g_per_cm3": 10.3, "formation_energy_eV_per_atom": -0.907, "band_gap_eV": 0.0, "magnetic_order": "none"}, "structure": {"cell": {"a": 4.196}, "sites": [["La", "1a", 0, 0, 0], ["Pd", "3c", 0, 0.5, 0.5]], "relaxed_in": "r²SCANh", "starting_structure": "a measured one from the Crystallography Open Database", "before_relaxation": {"space_group": "Pm-3m", "cell": {"a": 4.228}, "sites": [["La", "1a", 0, 0, 0], ["Pd", "3c", 0, 0.5, 0.5]]}}, "measured": ["Measured at an unlisted temperature: a = 4.228 Å (Croft and Levine, Journal of Applied Physics 53, 2122, 1982; COD 1523422). The relaxed volume is 2.2% smaller."], "notes_on_the_results": {"notes": ["Relaxed LaPd₃: space group Pm-3m, 4 atoms in the primitive cell, 18.47 Å³ per atom, 10.30 g/cm³", "Neighbours: La has 12 Pd at 2.97 Å [cuboctahedron]. Pd has 4 La at 2.97 Å and 8 Pd at 2.97 Å [cuboctahedron].", "Formation energy: −0.907 eV per atom, from double hcp La (space group P6_3/mmc) and fcc Pd (space group Fm-3m, ferromagnetic in the lowest state that our search found in r²SCANh, unlike the real metal).", "Magnetism: no moments. No lower state with moments came from a search in r²SCAN, or from a start with high spins in r²SCANh.", "r²SCAN had relaxed the crystal to 18.54 Å³ per atom.", "Band gap (r²SCANh): none, so it is a metal."]}, "run_times": {"this_calculation": ["r²SCAN single point, 6 runs (4 atoms): from 3 s (500 k-points) to 5 s (2,916 k-points) on 4 vCPUs (AMD EPYC), summing to 26 s.", "r²SCAN relaxation, 2 runs (4 atoms, 4 steps): 5 s (500 k-points) and 11 s (2,916 k-points) on 4 vCPUs (AMD EPYC).", "r²SCANh single point, 3 runs (4 atoms, 500 k-points): from 20 s to 1.8 min (spin-polarised) on 16 vCPUs, summing to 2.8 min.", "r²SCANh relaxation (4 atoms, 500 k-points, 4 steps): 1.9 min on 16 vCPUs (Intel Xeon).", "Together these used 77 vCPU-minutes."]}}